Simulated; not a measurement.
{"formula": "Sr2InGeS5", "space_group": "Cmc2_1", "property": "band gap", "method": {"name": "HSE06, without phonons or spin–orbit coupling, but for the values that name the coupling", "program": "dft", "known_error": "In our tests HSE06 closed several narrow gaps, of up to 0.3 eV, and an optical one of 0.75 eV. A zero can also be false where the real crystal has a lower symmetry."}, "notes": ["The calculation keeps the crystal's symmetry, so it could miss a gap that needs orbitals or charges to order, or atoms to pair."], "structure": {"cell": {"a": 4.169, "b": 17.236, "c": 11.89}, "sites": [["Sr", "4a", 0, 0.1169, 0], ["Sr", "4a", 0, 0.1247, 0.3639], ["In", "4a", 0, 0.2116, 0.6546], ["Ge", "4a", 0, 0.4388, 0.2413], ["S", "4a", 0, 0.0475, 0.6585], ["S", "4a", 0, 0.2935, 0.0153], ["S", "4a", 0, 0.3132, 0.3098], ["S", "4a", 0, 0.3553, 0.6787], ["S", "4a", 0, 0.4994, 0.4083]], "relaxed_in": "r²SCAN", "starting_structure": "a calculated one from the Alexandria database"}, "values": {"band_gap_eV": 0.0, "band_gap_with_spin_orbit_eV": 0.0}, "ground_state": {"method": "r²SCAN", "program": "dft", "energy_above_hull_meV_per_atom": 63, "band_gap_eV": 0.0, "magnetic_order": "none"}, "notes_on_the_results": {"notes": ["When HSE06 is made self-consistent with spin–orbit coupling, there is still no gap."]}, "run_times": {"this_property": ["HSE06 single point with band energies (18 atoms, 60 k-points, bands at 8 k-points): 42 s on 32 vCPUs (AMD EPYC).", "r²SCAN+SOC single point with band energies (18 atoms, 80 k-points, with a search for the band edges over many further k-points): 48 s on 16 vCPUs (AMD EPYC).", "HSE06+SOC single point with band energies (18 atoms, 60 k-points, bands at 4 k-points): 12 min on 16 vCPUs (AMD EPYC).", "Together these used 3.8 vCPU-hours."]}}